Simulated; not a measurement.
{"material": "Ti2Ag", "space_group": "I4/mmm (139)", "method": "Plane-wave PAW DFT in our DFT code, on a perfect, fully ordered crystal, which may really be disordered, or stable only at another pressure or temperature. The main method, r²SCAN, relaxed it at 0 K within its space group, and searched its primitive cell for a lower electronic or magnetic state. Its Fermi surface is in r²SCAN, PBEsol, LAK (the meta-GGA of Lebeda, Aschebrock and Kümmel), HSE06 and r²SCAN with spin–orbit coupling, all from that structure and any moments, with no further search. Spin–orbit coupling is left out unless it's named. The interpolated bands were cut into sheets at a row of energies, for a thermal mean at 295 K, and Chambers's formula was summed over the electrons' semiclassical orbits on them, without magnetic breakdown. Except in any section on phonons, the scattering isn't calculated. Every state is assumed to have either the same mean free path λ or the same relaxation time, whose size then cancels from the weak-field Hall coefficient.", "definitions": "The Hall tensor R is that of E = (R B) × J, and is negative for electrons. Its mean is a third of its trace. The Hall density is 1/|eR|, from that mean, and counts the carriers only for a single round pocket. ρλ is the resistivity times an equal path, and its mean is that of the mean conductivity. The Hall mobility is the size of the mean R over the mean resistivity, so in an anisotropic metal it mixes directions. It's left out where the anisotropy is extreme, or puts it above the mobility for every choice of axes. The ballistic conductance is per area of the named plane. x lies along a, y in the plane of a and b, and z at right angles to both.", "tests": "Our tests, as shares of a Hall tensor's largest component (or of 0.5e-10 m³/C, if that is more), for assumed scattering: in the main method, finer meshes and sheets moved about 4,000 metals' tensors at 0 K by a median 0.3%, about one in 100 by over 10%, and the worst by 56%. Our own sum over the triangles stands in for the orbits where the usual sheets failed, where ρλ differs over tenfold between directions, or where the tensors at 0 and 295 K lie very far apart. In PBEsol, VASP with BoltzTraP2 repeated 131 cells of up to 8 atoms within a median 2.5% for equal paths and 5% for equal times, though a tenth were over about 20% off, and the worst 73%. The finer settings moved the mean transverse magnetoresistance at 100 T nm by a median 0.3% of itself and up to 20%, where it's over 0.001%. HSE06's k-mesh is twice as coarse as the others', and neither it nor the phonons' meshes were tested.", "lab_check": "Our Hall coefficients missed their lab check, which was fixed beforehand for equal paths. In 15 nonmagnetic compounds at room temperature, two of them silicides and none an aluminide, the main method's differed from the measured ones by a median 59%, with one sign wrong, and 5 of 14 elements' signs were wrong too. For equal times the compounds' differed by 57%, with no sign wrong. With the phonons' own scattering they differed by 39%, with no sign wrong, in the 14 that gave a value. Most of the measurements are of films or were read off figures, and three doubtful ones were left out. Other studies of three of our worst misses, which we looked for only afterwards, differ from those used by up to tenfold and lie nearer to ours, so these figures may overstate our errors up to twofold.", "series": ["Crystals in I4/mmm with 1 Ag and 2 X in the primitive cell: Hall coefficients", "Crystals in I4/mmm with 2 Ti and 1 X in the primitive cell: Hall coefficients"], "with_the_phonons'_scattering": {"method": "The linearised Boltzmann equation was solved at 295 K, at each functional's own 0 K lattice and without spin–orbit coupling, with harmonic phonons and their couplings from density-functional perturbation theory. It leaves out thermal expansion, anharmonicity, defects and all other scattering. The mean free path is ρλ over the resistivity, averaged over three axes.", "by_method": {"r²SCAN": {"Hall_coefficient_1e-10_m3_C": {"field along a": 2.67, "field along c": 2.38, "mean": 2.57}, "resistivity_uohm_cm": {"along a": 25.7, "along c": 17.8, "mean": 22.4}, "mean_free_path_nm": 6.61, "Hall_mobility_cm2_V_s": 11.0, "cell_lengths_A": [2.932, 2.932, 11.922]}, "PBEsol": {"Hall_coefficient_1e-10_m3_C": {"field along a": 1.8, "field along c": 1.96, "mean": 1.85}, "resistivity_uohm_cm": {"along a": 29.3, "along c": 20.0, "mean": 25.3}, "mean_free_path_nm": 5.12, "Hall_mobility_cm2_V_s": 7.3, "cell_lengths_A": [2.893, 2.893, 11.898]}, "RPBE": {"Hall_coefficient_1e-10_m3_C": {"field along a": 1.81, "field along c": 2.28, "mean": 1.97}, "resistivity_uohm_cm": {"along a": 30.1, "along c": 20.7, "mean": 26.1}, "mean_free_path_nm": 5.46, "Hall_mobility_cm2_V_s": 7.5, "cell_lengths_A": [2.968, 2.968, 12.207]}}, "the_resistivity's_lab_check": "This method missed its lab check. At room temperature the main method differed from the measured phonon-limited resistivities of 10 compounds by a factor of 1.6 on average (7 too low). Studies of one compound can differ by 70%. It differed from 16 less certain values, most of which include defects' resistance, by a factor of 1.9 on average (15 too low)."}, "Hall_coefficient_at_295_K_for_assumed_scattering_1e-10_m3_C": {"r²SCAN": {"equal_mean_free_paths": {"field along a": 0.907, "field along c": 1.95, "mean": 1.25}, "equal_relaxation_times": {"field along a": 2.38, "field along c": 2.41, "mean": 2.39}}, "PBEsol": {"equal_mean_free_paths": {"field along a": 0.892, "field along c": 1.31, "mean": 1.03}, "equal_relaxation_times": {"field along a": 2.01, "field along c": 2.58, "mean": 2.2}}, "LAK": {"equal_mean_free_paths": {"field along a": 0.859, "field along c": 1.92, "mean": 1.21}, "equal_relaxation_times": {"field along a": 2.41, "field along c": 2.07, "mean": 2.29}}, "HSE06": {"equal_mean_free_paths": {"field along a": 1.06, "field along c": 2.23, "mean": 1.45}, "equal_relaxation_times": {"field along a": 2.39, "field along c": 2.02, "mean": 2.27}}, "r²SCAN with spin–orbit coupling": {"equal_mean_free_paths": {"field along a": 0.919, "field along c": 1.96, "mean": 1.27}, "equal_relaxation_times": {"field along a": 2.39, "field along c": 2.4, "mean": 2.4}}}, "its_mean_for_equal_paths": {"sign": "All 5 methods with a value have it positive, though they share that assumption.", "range_across_methods_1e-10_m3_C": 0.42, "as_percent_of_their_mean_size": 34.0}, "from_that_mean": {"r²SCAN": {"sign": "as of holes", "Hall_density_1e22_per_cm3": 4.97, "Hall_density_per_atom": 0.849, "Hall_mobility_for_each_nm_of_path_cm2_V_s": 0.859}, "PBEsol": {"sign": "as of holes", "Hall_density_1e22_per_cm3": 6.05, "Hall_density_per_atom": 1.03, "Hall_mobility_for_each_nm_of_path_cm2_V_s": 0.745}, "LAK": {"sign": "as of holes", "Hall_density_1e22_per_cm3": 5.15, "Hall_density_per_atom": 0.88, "Hall_mobility_for_each_nm_of_path_cm2_V_s": 0.807}, "HSE06": {"sign": "as of holes", "Hall_density_1e22_per_cm3": 4.3, "Hall_density_per_atom": 0.735, "Hall_mobility_for_each_nm_of_path_cm2_V_s": 0.931}, "r²SCAN with spin–orbit coupling": {"sign": "as of holes", "Hall_density_1e22_per_cm3": 4.93, "Hall_density_per_atom": 0.842, "Hall_mobility_for_each_nm_of_path_cm2_V_s": 0.867}}, "by_band_in_r²SCAN_for_equal_paths": {"about": "The bands near the Fermi level, upwards in energy, but for those with next to no part. Two that a screw axis sticks together on a face of the zone count as one.", "bands": [{"percent_of_the_conductivity": 100.0, "part_of_the_mean_Hall_coefficient_1e-10_m3_C": 1.26}]}, "magnetoresistance": {"about": "The rise of the resistivity in a field, in % and to no finer than 0.001, for equal paths. It depends only on the field times the path. A mean is over fields and currents along x, y and z. These values have no lab check.", "transverse_mean": {"r²SCAN": {"100 T nm": 0.3, "1000 T nm": 15.0}, "PBEsol": {"100 T nm": 0.35, "1000 T nm": 17.0}, "LAK": {"100 T nm": 0.27, "1000 T nm": 14.0}, "HSE06": {"100 T nm": 0.24, "1000 T nm": 13.0}, "r²SCAN with spin–orbit coupling": {"100 T nm": 0.29, "1000 T nm": 15.0}}, "longitudinal_mean": {"r²SCAN": {"100 T nm": 0.21, "1000 T nm": 11.0}, "PBEsol": {"100 T nm": 0.24, "1000 T nm": 12.0}, "LAK": {"100 T nm": 0.2, "1000 T nm": 11.0}, "HSE06": {"100 T nm": 0.21, "1000 T nm": 11.0}, "r²SCAN with spin–orbit coupling": {"100 T nm": 0.21, "1000 T nm": 11.0}}, "in_r²SCAN_at_100_T_nm": {"field along x": {"current along x": 0.25, "current along y": 0.47, "current along z": 0.27}, "field along y": {"current along x": 0.47, "current along y": 0.25, "current along z": 0.27}, "field along z": {"current along x": 0.15, "current along y": 0.15, "current along z": 0.15}}}, "Fermi_surface": {"r²SCAN": {"rho_lambda_1e-16_ohm_m2": {"along a": 17.8, "along c": 10.8, "mean": 14.6}, "mean_speed_1e5_m_s": 4.68, "ballistic_conductance_1e15_S_m2": {"(001)": 0.593, "(100)": 0.431, "(110)": 0.451, "(101)": 0.445, "(111)": 0.466}}, "PBEsol": {"rho_lambda_1e-16_ohm_m2": {"along a": 16.8, "along c": 10.2, "mean": 13.8}, "mean_speed_1e5_m_s": 4.27, "ballistic_conductance_1e15_S_m2": {"(001)": 0.621, "(100)": 0.459, "(110)": 0.474, "(101)": 0.473, "(111)": 0.488}}, "LAK": {"rho_lambda_1e-16_ohm_m2": {"along a": 18.2, "along c": 11.1, "mean": 15.0}, "mean_speed_1e5_m_s": 4.81, "ballistic_conductance_1e15_S_m2": {"(001)": 0.581, "(100)": 0.419, "(110)": 0.441, "(101)": 0.433, "(111)": 0.456}}, "HSE06": {"rho_lambda_1e-16_ohm_m2": {"along a": 18.8, "along c": 11.6, "mean": 15.6}, "mean_speed_1e5_m_s": 5.81, "ballistic_conductance_1e15_S_m2": {"(001)": 0.562, "(100)": 0.406, "(110)": 0.43, "(101)": 0.42, "(111)": 0.443}}, "r²SCAN with spin–orbit coupling": {"rho_lambda_1e-16_ohm_m2": {"along a": 17.8, "along c": 10.8, "mean": 14.6}, "mean_speed_1e5_m_s": 4.67, "ballistic_conductance_1e15_S_m2": {"(001)": 0.593, "(100)": 0.431, "(110)": 0.451, "(101)": 0.444, "(111)": 0.465}}}, "at_0_K": {"Hall_coefficient_1e-10_m3_C": {"r²SCAN": {"equal_mean_free_paths": {"field along a": 0.886, "field along c": 2.17, "mean": 1.31}, "equal_relaxation_times": {"field along a": 2.4, "field along c": 2.46, "mean": 2.42}}}, "largest_change_of_a_component_with_finer_meshes_and_sheets_in_r²SCAN": {"equal_mean_free_paths": {"1e-10_m3_C": 0.003, "percent_of_the_largest_component": 0.1}, "equal_relaxation_times": {"1e-10_m3_C": 0.004, "percent_of_the_largest_component": 0.2}}}, "copper_calculated_likewise": {"Hall_coefficient_at_295_K_1e-10_m3_C": {"with_the_phonons'_scattering": {"r²SCAN": -0.399, "PBEsol": -0.389, "RPBE": -0.477}, "equal_mean_free_paths": {"r²SCAN": -0.357, "PBEsol": -0.358, "LAK": -0.35, "HSE06": -0.375}, "equal_relaxation_times": {"r²SCAN": -0.452, "PBEsol": -0.453, "LAK": -0.444, "HSE06": -0.472}}, "transverse_magnetoresistance_at_100_T_nm_percent": {"r²SCAN": 0.027, "PBEsol": 0.027, "LAK": 0.027, "HSE06": 0.028}}, "structure_in_r²SCAN": {"conventional_cell": {"lengths_A": [2.9319, 2.9319, 11.9219], "angles_deg": [90.0, 90.0, 90.0]}, "primitive_vectors_A": [[-1.4659, 1.4659, 5.9609], [1.4659, -1.4659, 5.9609], [1.4659, 1.4659, -5.9609]], "fractional_sites": [["Ti", 0.3283, 0.3283, 0.0], ["Ti", 0.6717, 0.6717, 0.0], ["Ag", 0.0, 0.0, 0.0]]}, "run_times": ["r²SCAN relaxation of the crystal, with a search for lower electronic states, in our DFT code (3 atoms): 476 s on 32 vCPUs (Intel Xeon).", "r²SCAN Fermi sheets at 295 K, with their orbits in a magnetic field, in our DFT code (3 atoms): 46 s on 16 vCPUs (Intel Xeon).", "r²SCAN Fermi sheets at 0 K, with their orbits in a magnetic field, in our DFT code, 2 runs (3 atoms): 19 to 133 s each on 16 vCPUs (AMD EPYC, Intel Xeon).", "PBEsol Fermi sheets at 295 K, with their orbits in a magnetic field, in our DFT code (3 atoms): 24 s on 16 vCPUs (AMD EPYC).", "LAK Fermi sheets at 295 K, with their orbits in a magnetic field, in our DFT code (3 atoms): 47 s on 16 vCPUs (Intel Xeon).", "HSE06 Fermi sheets at 295 K, with their orbits in a magnetic field, in our DFT code (3 atoms): 86 s on 16 vCPUs (Intel Xeon).", "r²SCAN with spin–orbit coupling Fermi sheets at 295 K, with their orbits in a magnetic field, in our DFT code (3 atoms): 181 s on 16 vCPUs (Intel Xeon).", "r²SCAN phonons and their Hall coefficient, in our DFT code (3 atoms): 1,253 s on 32 vCPUs (AMD EPYC).", "PBEsol relaxation of the crystal, with a search for lower electronic states, in our DFT code (3 atoms): 212 s on 32 vCPUs (Intel Xeon).", "PBEsol phonons and their Hall coefficient, in our DFT code (3 atoms): 1,807 s on 32 vCPUs (Intel Xeon).", "RPBE relaxation of the crystal, with a search for lower electronic states, in our DFT code (3 atoms): 176 s on 32 vCPUs (AMD EPYC).", "RPBE phonons and their Hall coefficient, in our DFT code (3 atoms): 567 s on 32 vCPUs (AMD EPYC)."]}